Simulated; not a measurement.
{"formula": "Cs3ClF2", "space_group": "P-3m1", "property": "refractive index and optical absorption", "method": {"name": "r²SCAN+rVV10 by independent particles, moved to HSE06's gap, without excitons, local fields, phonons or spin–orbit coupling", "program": "dft", "known_error": "In our tests on 54 crystals with direct gaps over 1.2 eV, it missed the refractive index measured below the gap by 3% on average, while Abbe numbers were about a quarter too high, and absorption near the edge was often only half the measured."}, "notes": ["The onsets rest on HSE06's gap, which is too narrow in such halides, and leave out excitons, which lower a real edge and so take back part of that error. In our tests on five, that gap lay from 1.5 eV under the measured edge of absorption to 0.3 above it.", "The remaining notes are on the crystal's structure and ground state.", "The gap of a halide in r²SCAN+rVV10 is typically 25 to 35% too narrow, by our tests."], "structure": {"cell": {"a": 4.384, "c": 10.985}, "sites": [["Cs", "1a", 0, 0, 0], ["Cs", "2d", "1/3", "2/3", 0.2952], ["Cl", "1b", 0, 0, 0.5], ["F", "2d", "1/3", "2/3", 0.8523]], "relaxed_in": "r²SCAN+rVV10", "starting_structure": "a calculated one from the Open Quantum Materials Database"}, "values": {"refractive_index_at_long_wavelengths": 1.58, "electronic_permittivity": 2.49, "refractive_index_at_589_nm": 1.59, "refractive_index_at_589_nm_by_polarisation": {"across c": 1.59, "along c": 1.6}, "birefringence_at_long_wavelengths": 0.013, "birefringence_at_589_nm": 0.014, "abbe_number": 59, "onset_of_direct_absorption_at_1_per_μm_eV": 6.5, "onset_above_band_gap_eV": 0.11, "onset_of_direct_absorption_at_10_per_μm_eV": 7.31, "direct_absorption_at_589_nm_per_μm": 0, "efficiency_of_an_ideal_solar_cell_0.5_μm_thick_by_direct_absorption_percent": 0.0}, "ground_state": {"method": "r²SCAN+rVV10", "program": "dft", "energy_above_hull_meV_per_atom": 32, "magnetic_order": "none"}, "notes_on_the_results": {"notes": ["Every transition is moved up by 0.82 eV, which makes the least direct gap 6.39 eV, as in HSE06. That is also its band gap.", "The transition across r²SCAN+rVV10's least direct gap, at Γ, is allowed: its Kane energy 2|p|²/m is 1.51 eV, as a mean over polarisations (2.3 across c and 0.00 along c). That is summed over the 2 transitions within about 0.03 eV of the lowest.", "Some polarisation reaches 1 per μm at 6.44 eV, and at 6.73 eV all of them do, a spread of 0.29 eV. By axis, it is first reached at 6.44 eV across c and 6.73 eV along c.", "Up to 13 eV, the mean ε₂, smoothed by 0.1 eV, has peaks of 2.0 at 9.1 eV and 2.5 at 10.4 eV."]}, "run_times": {"this_property": ["HSE06 single point with band energies (6 atoms, 36 k-points, bands at 3 k-points): 10 s on 16 vCPUs (Intel Xeon).", "r²SCAN+rVV10 single point with independent-particle optics (6 atoms, 144 k-points, 60 bands, k·p interpolation between the k-points): 20 s on 4 vCPUs (Intel Xeon).", "r²SCAN+rVV10 single point with independent-particle optics (6 atoms, 144 k-points, 1 k-point for the optics, 21 empty bands): 16 s on 4 vCPUs (Intel Xeon).", "Together these used 5.1 vCPU-minutes."]}}